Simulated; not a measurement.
{"material": "amorphous Mg₀.₆Be₀.₄O₁ on GaN", "family": "amorphous insulators on GaN and silicon carbide", "design": {"channel": "GaN", "host": "Mg", "guest": "Be", "share": 0.4, "nitrogen": 0}, "what": "one cell of amorphous Mg₀.₆Be₀.₄O₁", "formula": "Be28Mg42O70", "method": "Quenched from the melt with the learned potential PET-MAD, which also gave the vibrations, and relaxed with its cell in r²SCAN (our DFT code). The gap with vibrations is from one snapshot, so its difference from the gap at rest is noisy. A gap is at Γ. It passes over one filled level for every 20 anions, and up to as many empty ones that are spread over fewer than ten atoms. The optical permittivity is from r²SCAN in VASP.", "check_against_measurements": {"summary": "Barriers for holes were compared with 18 photoemission values from three groups, mostly of simple oxides on GaN. A change of insulator within one group's values was 0.63 eV off, against 1.03 eV for predicting no change, but among the metal oxides alone it was hardly better than predicting no change. Barriers for electrons failed the same check (1.6 eV off, no better than no change), and oxynitrides, the interface's own dipole and the other properties are unchecked.", "properties": {"barrier for holes": {"bar": "missed, with an error in a change of 0.63 eV, where 0.5 was allowed and predicting no change gives 1.03", "least_change_taken_as_resolved": "0.65 eV"}}, "failed": {"barrier for electrons": "an error in a change of 1.63 eV, against a bar of 0.50 and 1.60 for predicting no change"}}, "known_limit": "Against 12 measured cases on GaN and SiC, ten of this method's conduction edges were within about 0.8 eV, as often high as low. MgO's was about 3 eV too low, and that of an oxide of Al and Ti 1.5 eV too high. So a change in the barrier for electrons between insulators was no better than predicting none.", "caveats": ["By our own rule, a cell is partly crystallised if its cations' strongest Bragg peak is over half a perfect crystal's. Glassy ones have 0.15 to 0.4 of it, and some lie between.", "The hybrid's gaps of these glasses can miss those of real films by about 2 eV either way. Silica's is 9.9 eV against a measured 8.9 (Afanas'ev and Stesmans, 2000), and MgO's barriers on GaN are 2.3 eV for holes and 0.1 for electrons, against a measured 1.2 and 2.8 (Supardan and colleagues, 2019)."], "quench_ps": 14.7, "partly_crystallised": false, "density_g_cm3": 2.641, "optical_permittivity_zz": 2.709, "gap_ev": {"r2scan": 3.984, "hse06": 5.011, "dielectric_dependent_pbe0": 6.886, "dielectric_dependent_pbe0_with_vibrations": 6.623}, "cations": {"Be": {"anions_around": 3.429, "median_bond_angstrom": 1.587}, "Mg": {"anions_around": 4.476, "median_bond_angstrom": 2.013}}, "largest_force_left_ev_angstrom": 0.029, "structure_from_learned_potential": {"lattice_angstrom": [[11.467, 0.0, 0.0], [0.0, 11.467, 0.0], [0.0, 0.0, 11.467]], "sites_fractional": [["Mg", 0.9894, 0.3141, 0.9863], ["O", 0.9268, 0.4976, 0.3821], ["O", 0.3337, 0.4125, 0.1757], ["Be", 0.5882, 0.4477, 0.9306], ["O", 0.3196, 0.1154, 0.5787], ["Mg", 0.7753, 0.8329, 0.3567], ["Be", 0.2238, 0.0718, 0.0369], ["O", 0.0519, 0.0056, 0.8585], ["O", 0.1355, 0.1716, 0.003], ["Be", 0.2066, 0.2435, 0.9115], ["O", 0.1537, 0.801, 0.878], ["O", 0.6768, 0.6911, 0.3885], ["O", 0.7077, 0.4874, 0.1993], ["Be", 0.9601, 0.5984, 0.6785], ["O", 0.0386, 0.0575, 0.636], ["O", 0.9746, 0.583, 0.8159], ["Be", 0.2123, 0.4635, 0.9353], ["Mg", 0.7568, 0.1662, 0.3716], ["Be", 0.0233, 0.0986, 0.9482], ["Mg", 0.2987, 0.092, 0.7557], ["O", 0.3664, 0.3755, 0.6951], ["O", 0.9029, 0.1106, 0.3026], ["Be", 0.2612, 0.3586, 0.7777], ["Mg", 0.8354, 0.6289, 0.9053], ["O", 0.8451, 0.8925, 0.4993], ["O", 0.1308, 0.7883, 0.1614], ["O", 0.266, 0.592, 0.9459], ["O", 0.2487, 0.3866, 0.4694], ["Be", 0.7861, 0.1656, 0.9405], ["Be", 0.5596, 0.7116, 0.3248], ["O", 0.8499, 0.9588, 0.7223], ["Mg", 0.9001, 0.4055, 0.5281], ["Be", 0.4972, 0.781, 0.0975], ["Mg", 0.164, 0.5148, 0.539], ["Be", 0.1781, 0.9425, 0.8667], ["Be", 0.6715, 0.3966, 0.2999], ["O", 0.1054, 0.6637, 0.4367], ["O", 0.6525, 0.0031, 0.6325], ["O", 0.4717, 0.7429, 0.4252], ["Mg", 0.3124, 0.0898, 0.4025], ["Mg", 0.9363, 0.7923, 0.1629], ["O", 0.7478, 0.193, 0.8087], ["Be", 0.5233, 0.2499, 0.3581], ["O", 0.6907, 0.129, 0.0274], ["O", 0.006, 0.2709, 0.5256], ["Mg", 0.4143, 0.5392, 0.6654], ["Be", 0.7948, 0.9952, 0.5821], ["Mg", 0.9228, 0.352, 0.2779], ["O", 0.5518, 0.3867, 0.3643], ["O", 0.432, 0.6911, 0.753], ["Mg", 0.1671, 0.408, 0.1755], ["O", 0.1943, 0.2282, 0.7781], ["O", 0.5033, 0.9283, 0.1133], ["Mg", 0.1357, 0.2733, 0.4206], ["Mg", 0.6048, 0.6411, 0.7229], ["Mg", 0.3664, 0.4092, 0.3409], ["Be", 0.0133, 0.5933, 0.3432], ["O", 0.7625, 0.379, 0.631], ["O", 0.5601, 0.728, 0.9829], ["O", 0.5588, 0.5629, 0.565], ["Mg", 0.4183, 0.342, 0.0462], ["O", 0.5509, 0.4958, 0.8061], ["Mg", 0.4394, 0.6146, 0.9068], ["Mg", 0.2216, 0.7374, 0.0203], ["Mg", 0.6192, 0.4062, 0.5351], ["Mg", 0.7947, 0.7994, 0.6754], ["Be", 0.7779, 0.4418, 0.0877], ["Mg", 0.4046, 0.5762, 0.161], ["O", 0.2346, 0.9297, 0.7245], ["O", 0.3589, 0.7475, 0.114], ["O", 0.3394, 0.59, 0.3228], ["Mg", 0.7045, 0.0239, 0.7942], ["Mg", 0.6733, 0.9642, 0.0761], ["Mg", 0.148, 0.6312, 0.8162], ["Be", 0.9762, 0.0014, 0.7412], ["Mg", 0.718, 0.211, 0.6352], ["O", 0.5525, 0.6964, 0.1974], ["Mg", 0.1843, 0.9969, 0.5648], ["Mg", 0.3448, 0.8981, 0.1894], ["O", 0.8966, 0.3934, 0.1105], ["O", 0.1706, 0.4629, 0.7906], ["O", 0.4637, 0.1629, 0.0732], ["Be", 0.3998, 0.873, 0.4468], ["O", 0.0859, 0.5558, 0.2307], ["O", 0.6378, 0.7711, 0.605], ["O", 0.8791, 0.6658, 0.0644], ["O", 0.0828, 0.2872, 0.2593], ["O", 0.7238, 0.7273, 0.8222], ["O", 0.9957, 0.9669, 0.1608], ["Mg", 0.4998, 0.2934, 0.7776], ["O", 0.392, 0.233, 0.3733], ["O", 0.1399, 0.7241, 0.6613], ["Mg", 0.7958, 0.5885, 0.318], ["O", 0.1404, 0.0912, 0.4074], ["Be", 0.5861, 0.8912, 0.5986], ["Be", 0.5807, 0.2024, 0.0153], ["O", 0.564, 0.3116, 0.9401], ["Be", 0.8821, 0.0078, 0.2201], ["Mg", 0.7945, 0.3651, 0.7999], ["O", 0.9128, 0.161, 0.976], ["O", 0.9107, 0.7201, 0.3193], ["Be", 0.1167, 0.9191, 0.159], ["O", 0.3056, 0.6249, 0.5505], ["O", 0.8847, 0.6774, 0.6125], ["O", 0.2951, 0.3439, 0.9254], ["O", 0.2153, 0.0127, 0.158], ["Be", 0.1607, 0.8207, 0.7447], ["Mg", 0.0728, 0.1168, 0.2437], ["O", 0.0191, 0.4879, 0.6279], ["Be", 0.3773, 0.6445, 0.4368], ["O", 0.6288, 0.931, 0.9099], ["O", 0.2611, 0.8444, 0.4952], ["O", 0.5027, 0.5061, 0.0331], ["O", 0.7714, 0.3352, 0.3636], ["Be", 0.0322, 0.4534, 0.7678], ["O", 0.2824, 0.0092, 0.9341], ["O", 0.7343, 0.4803, 0.9609], ["O", 0.4644, 0.1132, 0.7929], ["Be", 0.5966, 0.6833, 0.5074], ["Mg", 0.9699, 0.1062, 0.4803], ["Mg", 0.6371, 0.6034, 0.0835], ["O", 0.8066, 0.12, 0.528], ["Be", 0.1995, 0.724, 0.5315], ["O", 0.4602, 0.9175, 0.5681], ["O", 0.9654, 0.3407, 0.8108], ["Mg", 0.4633, 0.0226, 0.9475], ["O", 0.6017, 0.1518, 0.3174], ["Mg", 0.4945, 0.0712, 0.2211], ["Mg", 0.9917, 0.541, 0.0904], ["Mg", 0.0438, 0.2302, 0.6896], ["Mg", 0.1951, 0.6751, 0.2801], ["Mg", 0.9569, 0.7546, 0.4859], ["Be", 0.6363, 0.7979, 0.8994], ["O", 0.3979, 0.9619, 0.3359], ["O", 0.5499, 0.2532, 0.5999], ["O", 0.1058, 0.4368, 0.0174], ["Mg", 0.4934, 0.0835, 0.6209], ["Mg", 0.3601, 0.8069, 0.6542], ["O", 0.7823, 0.9163, 0.2041], ["Mg", 0.3642, 0.282, 0.5519]]}, "structure_after_r2scan": {"lattice_angstrom": [[11.679, 0.102, -0.117], [0.102, 11.411, 0.175], [-0.117, 0.175, 11.294]], "sites_fractional": [["Mg", 0.984, 0.3121, 0.9887], ["O", 0.9315, 0.4931, 0.3692], ["O", 0.3354, 0.4222, 0.1722], ["Be", 0.5853, 0.4528, 0.917], ["O", 0.3204, 0.1134, 0.5812], ["Mg", 0.7703, 0.8252, 0.3613], ["Be", 0.2074, 0.0774, 0.0413], ["O", 0.047, 0.0097, 0.8589], ["O", 0.1189, 0.1765, 0.001], ["Be", 0.1955, 0.2436, 0.91], ["O", 0.1481, 0.805, 0.8855], ["O", 0.6723, 0.6852, 0.3857], ["O", 0.7034, 0.4889, 0.1958], ["Be", 0.9509, 0.5878, 0.6701], ["O", 0.0419, 0.0543, 0.6327], ["O", 0.969, 0.5764, 0.8093], ["Be", 0.2033, 0.4625, 0.9348], ["Mg", 0.7597, 0.1592, 0.3616], ["Be", 0.0116, 0.1007, 0.9461], ["Mg", 0.2963, 0.0934, 0.7572], ["O", 0.3661, 0.3721, 0.7017], ["O", 0.9119, 0.111, 0.2984], ["Be", 0.2592, 0.3577, 0.779], ["Mg", 0.8374, 0.6211, 0.9029], ["O", 0.8428, 0.8873, 0.4976], ["O", 0.1905, 0.7985, 0.1908], ["O", 0.2507, 0.5915, 0.9484], ["O", 0.2496, 0.3861, 0.4687], ["Be", 0.7755, 0.1688, 0.9469], ["Be", 0.5562, 0.713, 0.3194], ["O", 0.8598, 0.9507, 0.7135], ["Mg", 0.8981, 0.4024, 0.5186], ["Be", 0.5069, 0.7922, 0.0807], ["Mg", 0.1682, 0.5109, 0.5517], ["Be", 0.1722, 0.9471, 0.8715], ["Be", 0.6736, 0.3913, 0.2958], ["O", 0.1045, 0.6614, 0.4425], ["O", 0.6551, 0.9944, 0.6374], ["O", 0.4733, 0.7495, 0.4207], ["Mg", 0.3131, 0.0894, 0.4021], ["Mg", 0.9082, 0.7961, 0.1592], ["O", 0.7401, 0.1929, 0.8081], ["Be", 0.5275, 0.244, 0.3637], ["O", 0.6851, 0.1453, 0.0415], ["O", 0.0052, 0.2696, 0.5189], ["Mg", 0.4157, 0.5365, 0.677], ["Be", 0.8009, 0.9904, 0.5794], ["Mg", 0.9254, 0.3442, 0.2742], ["O", 0.5584, 0.3794, 0.3624], ["O", 0.4326, 0.6895, 0.7592], ["Mg", 0.1713, 0.4142, 0.1739], ["O", 0.191, 0.2292, 0.7746], ["O", 0.5046, 0.9367, 0.1047], ["Mg", 0.1366, 0.2755, 0.4212], ["Mg", 0.6, 0.6522, 0.7445], ["Mg", 0.3719, 0.4074, 0.3405], ["Be", 0.0119, 0.597, 0.3372], ["O", 0.7592, 0.3765, 0.6154], ["O", 0.5773, 0.7415, 0.9722], ["O", 0.521, 0.5635, 0.5353], ["Mg", 0.4132, 0.3536, 0.0402], ["O", 0.5734, 0.4816, 0.777], ["Mg", 0.4161, 0.6536, 0.9256], ["Mg", 0.2143, 0.7335, 0.0311], ["Mg", 0.6067, 0.4119, 0.5395], ["Mg", 0.7951, 0.7917, 0.6649], ["Be", 0.7738, 0.4437, 0.0863], ["Mg", 0.4115, 0.581, 0.1621], ["O", 0.2364, 0.9305, 0.7314], ["O", 0.3747, 0.7525, 0.0677], ["O", 0.3576, 0.5865, 0.33], ["Mg", 0.7289, 0.0171, 0.7947], ["Mg", 0.677, 0.9786, 0.0863], ["Mg", 0.1329, 0.6323, 0.8188], ["Be", 0.9797, 0.997, 0.7368], ["Mg", 0.7145, 0.2078, 0.6259], ["O", 0.5483, 0.7006, 0.1895], ["Mg", 0.186, 0.996, 0.5644], ["Mg", 0.3421, 0.886, 0.1839], ["O", 0.8928, 0.3957, 0.1076], ["O", 0.1669, 0.4638, 0.7845], ["O", 0.4589, 0.1746, 0.081], ["Be", 0.4, 0.8711, 0.4447], ["O", 0.0937, 0.5677, 0.2274], ["O", 0.6332, 0.761, 0.6048], ["O", 0.8815, 0.6663, 0.0599], ["O", 0.0868, 0.2912, 0.2552], ["O", 0.7352, 0.7259, 0.8167], ["O", 0.0012, 0.9412, 0.1782], ["Mg", 0.5063, 0.2885, 0.7761], ["O", 0.3972, 0.2307, 0.375], ["O", 0.1394, 0.7298, 0.6648], ["Mg", 0.7938, 0.5829, 0.3188], ["O", 0.1438, 0.0935, 0.409], ["Be", 0.5859, 0.8863, 0.6002], ["Be", 0.5745, 0.2136, 0.0256], ["O", 0.5549, 0.3193, 0.9414], ["Be", 0.8927, 0.0012, 0.2276], ["Mg", 0.7892, 0.3651, 0.7878], ["O", 0.902, 0.1579, 0.9804], ["O", 0.9068, 0.7158, 0.318], ["Be", 0.1277, 0.915, 0.1837], ["O", 0.3046, 0.6249, 0.5566], ["O", 0.8779, 0.6674, 0.598], ["O", 0.2831, 0.3413, 0.9291], ["O", 0.2073, 0.0233, 0.1653], ["Be", 0.1634, 0.8228, 0.7507], ["Mg", 0.0788, 0.1206, 0.2443], ["O", 0.0152, 0.481, 0.6226], ["Be", 0.4038, 0.6254, 0.4563], ["O", 0.7025, 0.9269, 0.9318], ["O", 0.2628, 0.8455, 0.4982], ["O", 0.4966, 0.5199, 0.0144], ["O", 0.7772, 0.3273, 0.3513], ["Be", 0.0298, 0.448, 0.7645], ["O", 0.2708, 0.0198, 0.9404], ["O", 0.7277, 0.4856, 0.9591], ["O", 0.4593, 0.1105, 0.8007], ["Be", 0.5866, 0.685, 0.5018], ["Mg", 0.9713, 0.1076, 0.4773], ["Mg", 0.6322, 0.6043, 0.0743], ["O", 0.8088, 0.1163, 0.5251], ["Be", 0.2024, 0.7235, 0.536], ["O", 0.4613, 0.9161, 0.5704], ["O", 0.961, 0.3358, 0.8075], ["Mg", 0.4413, 0.0448, 0.9639], ["O", 0.6018, 0.1422, 0.3236], ["Mg", 0.4876, 0.0721, 0.227], ["Mg", 0.9893, 0.5395, 0.0948], ["Mg", 0.0416, 0.2274, 0.6869], ["Mg", 0.2075, 0.6657, 0.3054], ["Mg", 0.962, 0.7539, 0.4847], ["Be", 0.6743, 0.8027, 0.9081], ["O", 0.3951, 0.9611, 0.3304], ["O", 0.5464, 0.2498, 0.6006], ["O", 0.0976, 0.4372, 0.0153], ["Mg", 0.4934, 0.0779, 0.6287], ["Mg", 0.3582, 0.8073, 0.6552], ["O", 0.7857, 0.9205, 0.2126], ["Mg", 0.3639, 0.2797, 0.5556]]}, "run_times": ["r²SCAN and HSE06 on the channel's crystal in our DFT code (4 atoms): 11 s on 16 vCPUs (Intel Xeon).", "melt, quench and vibrations of the glass with PET-MAD, 6 runs (140 atoms): 1,570 to 3,437 s each on 4 vCPUs (AMD EPYC, Intel Xeon).", "r²SCAN relaxation of the glass in our DFT code, 6 runs (140 atoms): 161 to 598 s each on 16 vCPUs (Intel Xeon).", "levels of the glass in our DFT code, once with HSE06 and twice with dielectric-dependent PBE0, 6 runs (140 atoms): 346 to 838 s each on 16 vCPUs (Intel Xeon).", "melt and quench of the insulator on the channel with PET-MAD, 10 runs (323 atoms): 619 to 3,010 s each on 16 vCPUs (AMD EPYC, Intel Xeon).", "r²SCAN relaxation of the stack in our DFT code, 10 runs (413 atoms): 394 to 1,127 s each on 16 vCPUs (Intel Xeon)."]}